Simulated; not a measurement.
{"formula": "Ge3Te2Se", "space_group": "P3m1", "property": "surface energy and band edges", "of": {"face": "(1 0 -1 1)", "terminations": ["half a plane of Ge, with Se at 0.48 Å beneath it as cut", "half a plane of Ge, with Te at 0.64 Å, Ge at 1.07 Å and Te at 1.72 Å beneath it as cut"]}, "method": {"name": "r²SCAN+rVV10 on a slab", "program": "dft"}, "notes": ["The cut leaves half of one plane on each side, and a face that ends in a whole plane can have very different values.", "The cut breaks 9.8 Ge–Te (2.80 to 3.21 Å) and 5.5 Ge–Se (2.67 to 3.11 Å) bonds per nm², for the two new faces together.", "The slab's two sides differ, so its energy and stress are their means, and any pair of numbers is in the order of the terminations.", "The slab is bare and stoichiometric. A learned potential (PET-OMat) chose its cut.", "The values leave out spin–orbit coupling.", "The remaining notes are on the crystal's structure and ground state.", "Without spin–orbit coupling, a narrow gap in r²SCAN+rVV10 of a compound of Sb, Te, Hg or Tl can be too wide as well as too narrow.", "With spin–orbit coupling a gap in r²SCAN+rVV10 is usually too narrow, so it needn't be nearer the real one than the gap without."], "caution": "Some of these results are doubtful; see the notes after them.", "values": {"mean_surface_energy_J_per_m2": null, "ionisation_energy_eV": null, "electron_affinity_eV": null}, "structure": {"cell": {"a": 4.093, "c": 10.596}, "sites": [["Ge", "1a", 0, 0, 0], ["Ge", "1b", "1/3", "2/3", 0.309], ["Ge", "1c", "2/3", "1/3", 0.6558], ["Te", "1a", 0, 0, 0.4506], ["Te", "1b", "1/3", "2/3", 0.797], ["Se", "1c", "2/3", "1/3", 0.1179]], "relaxed_in": "r²SCAN+rVV10", "starting_structure": "a calculated one from the Open Quantum Materials Database", "slab": {"atoms": 84, "thickness_A": 23.5, "surface_cell": {"a": 8.19, "b": 11.36, "gamma": 79.6}}}, "ground_state": {"method": "r²SCAN+rVV10", "program": "dft", "energy_above_hull_meV_per_atom": 45, "magnetic_order": "none"}, "notes_on_the_results": {"notes": ["As cut, the slab seems to have an electric field inside, from a polar cut or from charge that passes between its sides, and it wasn't relaxed. Another termination of this face needn't have one. Such a field tilts a slab's levels, and makes its energy depend on its thickness. So its figures are unreliable, and none is given as a value.", "The remaining notes are on the crystal's structure and ground state.", "Learned potentials relaxed some other structures of this formula and put them higher, and DFT didn't calculate them, so one may still be lower."], "on_the_method": {"known_error": "None applies, since it gives no value."}}, "run_times": {"this_property": ["The learned potential PET-OMat, first guess at the structure, which DFT may not use (6 atoms): 9 s on 4 vCPUs (AMD EPYC).", "The learned potential PET-OMat, screening and relaxations of candidate slabs, 6 runs (at most 128 atoms): from 28 s (1 face) to 2.9 min (13 faces) on 16 vCPUs, summing to 7.4 min.", "r²SCAN+rVV10 single point, 38 runs: from 12 s (12 atoms, 196 k-points, cell with vacuum) to 7.1 min (84 atoms, 35 k-points, cell with vacuum) on 16 vCPUs, summing to 71 min.", "r²SCAN+rVV10 single point, 8 runs: from 11 s (6 atoms, 196 k-points) to 57 s (12 atoms, 140 k-points) on 4 vCPUs (AMD EPYC), summing to 3.9 min.", "r²SCAN+rVV10 relaxation in a fixed cell, 6 runs (cell with vacuum): from 44 s (24 atoms, 18 k-points, 6 steps) to 2.7 min (72 atoms, 9 k-points, 7 steps) on 16 vCPUs (AMD EPYC), summing to 10 min.", "r²SCAN+rVV10 single point with band energies, 3 runs (cell with vacuum): from 78 s (36 atoms, 21 k-points, bands at 21 k-points) to 3.5 min (72 atoms, 12 k-points, bands at 14 k-points) on 16 vCPUs (AMD EPYC), summing to 8.0 min.", "r²SCAN+rVV10 single point with band energies (6 atoms, 144 k-points, bands at 1 k-point): 10 s on 4 vCPUs (AMD EPYC).", "HSE06 single point with band energies (6 atoms, 144 k-points, bands at 7 k-points): 41 s on 16 vCPUs (AMD EPYC).", "HSE06 single point (24 atoms, 8 k-points, cell with vacuum): 12 min on 16 vCPUs (AMD EPYC).", "HSE06 single point, 2 runs (48 atoms, 4 k-points, cell with vacuum): 2.1 to 2.2 min each on 16 vCPUs (AMD EPYC).", "Together these used 31 vCPU-hours.", "These runs were for 12 cuts of its faces together."]}}